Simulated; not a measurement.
{"material": "amorphous Si₀.₇Hf₀.₃O₂ on monolayer WSe₂", "family": "amorphous insulators on monolayer channels", "design": {"channel": "WSe2", "host": "Si", "guest": "Hf", "share": 0.3, "nitrogen": 0}, "what": "one periodic stack of amorphous Si₀.₇Hf₀.₃O₂ and monolayer WSe₂, with two interfaces", "formula": "Hf13W12H8O90Se24Si30", "method": "A stack is periodic, with one perfect trigonal prismatic sheet of 12 formula units between the two faces of a film of the insulator. The film was melted and quenched alone by the learned potential PET-MAD, with every mass set to 25 u, and four hydrogens on each face, which extra anions balance (two H₂O in an oxide). Restraints kept it within 21 Å, the anions apart, and each hydrogen on an anion near its face. That potential, with D3's dispersion, laid the sheet on the film and set the stack's height. Then r²SCAN+rVV10 relaxed its atoms for up to about eight steps at Γ, and r²SCAN at one other k-point lined up the sheet and the film's middle by the potentials at their atoms. The insulator's edges are medians over 6 cells of the glass alone, which PET-MAD quenched and r²SCAN relaxed. They are from PBE0 with 1/ε∞ of exact exchange, in one snapshot of PET-MAD's zero-point and 300 K vibrations. The sheet is cut from the 2H crystal, as r²SCAN+rVV10 relaxes that. Its edges are the free sheet's in HSE06, each moved as spin–orbit coupling moves r²SCAN's. The code is our DFT code, but for the crystal, the spin–orbit shifts and the glass's ε∞, which are VASP's.", "check_against_measurements": {"summary": "This method failed its check, against 20 barriers for holes by photoemission on MoS₂ and WS₂ of one or more layers. A change of insulator was 1.31 eV off (root mean square), where 0.5 was allowed and predicting no change gives 1.28. The values were 1.0 eV off, and the worst, one each of TiO₂ and ZnO, 2.5 eV. Three changes of channel on silica were 0.95 eV off, against 0.57. Six conduction edges by internal photoemission were from 0.4 eV too low to 1.4 eV too high. These figures are from before hydrogen was tethered to the anions in the melt. The channel's gap, which the barrier for electrons subtracts, is unchecked, as are the density, the permittivity and the bonds.", "properties": {}}, "caveats": ["The barriers rest on the dipoles of the film's faces, which the potential and the assumed amount of hydrogen set, and the standard errors leave that out. The potential feels no long-range field, and nothing keeps a film unpolarised. So a stack's barriers are for the film's middle, between faces whose own can differ by 2 eV. An insulator that is grown on a sheet may meet it quite differently, and its screening of the sheet's gap isn't included.", "A stack has a gap if r²SCAN gives it over 0.3 eV at its one k-point. The others are averaged in, and the mean is unsound if they are the majority.", "By our own rule, a cell is partly crystallised if its cations' strongest Bragg peak is over half a perfect crystal's. Glassy ones have 0.15 to 0.4 of it, and some lie between.", "The hybrid's gaps of these glasses can miss those of real films by about 2 eV either way. Silica's is 9.9 eV against a measured 8.9 (Afanas'ev and Stesmans, 2000).", "The quick quench leaves defects in some films, such as molecules of water, or silicon with under four anions."], "against_photoemission": "This very pair wasn't compared. In the check's SiO₂ on multilayer WSe₂, the insulator's conduction edge over the channel's valence edge is 0.41 eV below one group's measured value. This design may miss by another amount.", "this_stack": {"electron_barrier_ev": 1.295, "hole_barrier_ev": 5.388, "r2scan_gap_at_one_k_point_ev": 2.028}, "mean_of_all_stacks": {"electron_barrier_ev": 1.979, "hole_barrier_ev": 4.705, "percent_with_a_gap": 100.0}, "partly_crystallised": false, "strongest_bragg_peak_of_the_cations": 0.249, "closest_pair_across_without_hydrogen": {"atoms": "Se–O", "angstrom": 3.06}, "hydrogens_on_no_anion": 0, "oxygens_with_two_or_more_hydrogens": 0, "silicons_with_under_four_anions": 0, "quench_ps": 14.1, "structure_from_learned_potential": {"lattice_angstrom": [[11.424, 0.0, 0.0], [-5.712, 9.894, 0.0], [0.0, 0.0, 28.522]], "sites_fractional": [["W", 0.1717, 0.6626, 0.0617], ["Se", 0.8385, 0.329, 0.0031], ["Se", 0.8384, 0.3307, 0.12], ["W", 0.3396, 0.9957, 0.0617], ["Se", 0.0058, 0.6631, 0.0032], ["Se", 0.0039, 0.6618, 0.1199], ["W", 0.1713, 0.1621, 0.0612], ["Se", 0.8401, 0.831, 0.0033], ["Se", 0.8377, 0.8278, 0.12], ["W", 0.3383, 0.4965, 0.0609], ["Se", 0.0051, 0.1631, 0.0036], ["Se", 0.0062, 0.1638, 0.1201], ["W", 0.5052, 0.8299, 0.0617], ["Se", 0.1713, 0.4962, 0.0031], ["Se", 0.1726, 0.4963, 0.1195], ["W", 0.5052, 0.3286, 0.0606], ["Se", 0.173, 0.9953, 0.0037], ["Se", 0.1723, 0.9961, 0.1197], ["W", 0.6724, 0.6631, 0.0607], ["Se", 0.3378, 0.329, 0.0026], ["Se", 0.3386, 0.3291, 0.1185], ["W", 0.8401, 0.9967, 0.0621], ["Se", 0.5054, 0.6639, 0.0028], ["Se", 0.5062, 0.6633, 0.1186], ["W", 0.6722, 0.1636, 0.0618], ["Se", 0.3387, 0.8291, 0.0034], ["Se", 0.3388, 0.8286, 0.1201], ["W", 0.8384, 0.4958, 0.0611], ["Se", 0.5055, 0.1612, 0.0029], ["Se", 0.5055, 0.1638, 0.1198], ["W", 0.0053, 0.8291, 0.0617], ["Se", 0.672, 0.4958, 0.0024], ["Se", 0.671, 0.4957, 0.1184], ["W", 0.0047, 0.3296, 0.0616], ["Se", 0.674, 0.997, 0.0045], ["Se", 0.672, 0.9963, 0.1202], ["O", 0.552, 0.8969, 0.3972], ["Si", 0.8929, 0.2224, 0.8292], ["O", 0.5835, 0.1989, 0.3454], ["O", 0.3383, 0.9476, 0.3906], ["Si", 0.5528, 0.7366, 0.5706], ["Si", 0.3339, 0.5098, 0.5172], ["O", 0.6146, 0.665, 0.7875], ["O", 0.5024, 0.5036, 0.2078], ["O", 0.6173, 0.8439, 0.2357], ["O", 0.2545, 0.8236, 0.7308], ["O", 0.4849, 0.6395, 0.5255], ["O", 0.5493, 0.2008, 0.7252], ["O", 0.219, 0.8311, 0.6392], ["O", 0.9575, 0.8292, 0.5469], ["O", 0.7925, 0.7931, 0.7271], ["O", 0.4092, 0.1933, 0.8622], ["O", 0.2265, 0.6053, 0.6369], ["O", 0.7005, 0.2158, 0.5507], ["Si", 0.161, 0.3111, 0.6955], ["O", 0.9306, 0.4639, 0.7559], ["O", 0.8429, 0.2979, 0.3225], ["O", 0.7588, 0.84, 0.4043], ["O", 0.5453, 0.8749, 0.5691], ["Hf", 0.321, 0.3152, 0.4297], ["Si", 0.3913, 0.1832, 0.7251], ["Si", 0.6548, 0.9407, 0.2804], ["Si", 0.2121, 0.892, 0.6898], ["Si", 0.7103, 0.3117, 0.312], ["O", 0.4697, 0.6601, 0.721], ["Si", 0.2527, 0.8014, 0.7868], ["O", 0.2635, 0.4399, 0.3792], ["Si", 0.992, 0.7993, 0.8281], ["O", 0.8013, 0.4762, 0.6709], ["Si", 0.6241, 0.8107, 0.3786], ["Si", 0.8801, 0.1831, 0.7181], ["O", 0.0479, 0.0261, 0.9101], ["O", 0.9801, 0.9476, 0.4651], ["Hf", 0.4513, 0.4935, 0.7507], ["O", 0.8693, 0.6849, 0.7971], ["O", 0.9139, 0.7128, 0.2809], ["O", 0.2641, 0.4028, 0.655], ["Hf", 0.7531, 0.3962, 0.7293], ["Si", 0.5901, 0.0974, 0.6944], ["O", 0.2753, 0.2423, 0.3465], ["O", 0.9868, 0.9377, 0.8225], ["O", 0.7535, 0.5248, 0.223], ["Si", 0.1607, 0.2857, 0.3562], ["O", 0.4153, 0.3296, 0.7116], ["O", 0.3048, 0.6959, 0.3777], ["O", 0.0013, 0.5968, 0.6136], ["Hf", 0.5036, 0.6438, 0.2515], ["Hf", 0.9627, 0.9601, 0.6896], ["Si", 0.3931, 0.8432, 0.4019], ["O", 0.2179, 0.6457, 0.7942], ["O", 0.763, 0.4278, 0.4291], ["O", 0.858, 0.0945, 0.3699], ["Hf", 0.0911, 0.4598, 0.7787], ["O", 0.116, 0.1524, 0.6989], ["O", 0.3524, 0.055, 0.2989], ["O", 0.9245, 0.9424, 0.6236], ["O", 0.3921, 0.9128, 0.8099], ["O", 0.6469, 0.8428, 0.3232], ["O", 0.4694, 0.6425, 0.6164], ["O", 0.9225, 0.1155, 0.8559], ["O", 0.4055, 0.392, 0.8109], ["O", 0.053, 0.2649, 0.3168], ["O", 0.1774, 0.1891, 0.8385], ["O", 0.2797, 0.122, 0.4306], ["O", 0.3485, 0.6168, 0.2076], ["O", 0.8035, 0.0777, 0.2799], ["Hf", 0.3556, 0.0201, 0.4671], ["O", 0.1469, 0.8563, 0.4844], ["O", 0.6496, 0.9113, 0.8024], ["O", 0.6235, 0.228, 0.264], ["O", 0.9282, 0.221, 0.7723], ["O", 0.4019, 0.036, 0.5345], ["Hf", 0.189, 0.6854, 0.4884], ["Si", 0.3613, 0.5965, 0.3592], ["O", 0.5345, 0.9762, 0.291], ["Si", 0.1635, 0.6882, 0.6109], ["O", 0.832, 0.6874, 0.6234], ["O", 0.8247, 0.0251, 0.7092], ["O", 0.6698, 0.5118, 0.7458], ["O", 0.6438, 0.6159, 0.2849], ["Si", 0.8468, 0.555, 0.6214], ["O", 0.2607, 0.4646, 0.5683], ["Si", 0.746, 0.6686, 0.7655], ["O", 0.5545, 0.0943, 0.6407], ["Hf", 0.259, 0.0575, 0.3574], ["O", 0.8838, 0.6767, 0.4721], ["O", 0.8769, 0.4586, 0.5113], ["O", 0.7398, 0.4478, 0.5854], ["O", 0.9668, 0.7612, 0.8838], ["O", 0.0104, 0.2998, 0.69], ["O", 0.5061, 0.6516, 0.3851], ["O", 0.5385, 0.1674, 0.4486], ["O", 0.7381, 0.1862, 0.8337], ["O", 0.0117, 0.3766, 0.8396], ["O", 0.2217, 0.4027, 0.7446], ["O", 0.3158, 0.0562, 0.6899], ["Si", 0.8845, 0.1814, 0.3231], ["O", 0.1318, 0.8153, 0.8112], ["Si", 0.9914, 0.8293, 0.491], ["Si", 0.8873, 0.5373, 0.4615], ["O", 0.5571, 0.9583, 0.717], ["O", 0.711, 0.7823, 0.5716], ["Si", 0.8565, 0.8114, 0.589], ["O", 0.368, 0.5915, 0.304], ["O", 0.3626, 0.8373, 0.4594], ["O", 0.0382, 0.5866, 0.4441], ["O", 0.2526, 0.5563, 0.4836], ["O", 0.6181, 0.3673, 0.5047], ["O", 0.3287, 0.1442, 0.7774], ["O", 0.1036, 0.2101, 0.4068], ["Si", 0.3308, 0.2332, 0.8228], ["O", 0.3312, 0.3815, 0.4925], ["O", 0.7556, 0.2117, 0.7057], ["Si", 0.3078, 0.5307, 0.6197], ["Hf", 0.9456, 0.9978, 0.4022], ["Hf", 0.5454, 0.047, 0.5729], ["O", 0.5107, 0.3742, 0.4215], ["O", 0.7484, 0.4657, 0.3137], ["Si", 0.0345, 0.0679, 0.8571], ["Si", 0.6075, 0.3307, 0.4483], ["O", 0.5442, 0.9338, 0.9011], ["O", 0.2046, 0.7119, 0.5568], ["Hf", 0.5724, 0.9973, 0.8381], ["Si", 0.5112, 0.1037, 0.2975], ["Si", 0.7623, 0.5827, 0.2762], ["O", 0.0628, 0.8658, 0.7006], ["Si", 0.733, 0.3675, 0.5381], ["O", 0.0624, 0.9616, 0.3594], ["Hf", 0.6264, 0.8335, 0.7401], ["H", 0.6612, 0.4883, 0.2118], ["H", 0.2814, 0.6348, 0.2203], ["H", 0.9321, 0.7723, 0.3071], ["H", 0.4195, 0.4619, 0.1903], ["H", 0.9808, 0.6904, 0.8959], ["H", 0.4158, 0.229, 0.8933], ["H", 0.0197, 0.9314, 0.9141], ["H", 0.5893, 0.944, 0.9307]]}, "structure_after_r2scan": {"lattice_angstrom": [[11.424, 0.0, 0.0], [-5.712, 9.894, 0.0], [0.0, 0.0, 28.522]], "sites_fractional": [["W", 0.1843, 0.6617, 0.0585], ["Se", 0.8507, 0.3279, 0.9996], ["Se", 0.8508, 0.3292, 0.1173], ["W", 0.3514, 0.9945, 0.0588], ["Se", 0.0179, 0.6618, 0.9998], ["Se", 0.0168, 0.6608, 0.117], ["W", 0.1832, 0.1612, 0.0583], ["Se", 0.8516, 0.8291, 0.9998], ["Se", 0.8502, 0.827, 0.1173], ["W", 0.3511, 0.4959, 0.0581], ["Se", 0.0169, 0.1623, 0.0002], ["Se", 0.0178, 0.1622, 0.1174], ["W", 0.5166, 0.8278, 0.0586], ["Se", 0.1836, 0.4949, 0.9998], ["Se", 0.1841, 0.4947, 0.1168], ["W", 0.5176, 0.3281, 0.0579], ["Se", 0.1851, 0.9945, 0.0004], ["Se", 0.1839, 0.9947, 0.1171], ["W", 0.6842, 0.6619, 0.0579], ["Se", 0.35, 0.3277, 0.9996], ["Se", 0.3505, 0.3282, 0.1161], ["W", 0.8523, 0.995, 0.059], ["Se", 0.5175, 0.6623, 0.9994], ["Se", 0.5183, 0.6626, 0.1165], ["W", 0.6843, 0.163, 0.0587], ["Se", 0.3504, 0.8281, 1.0], ["Se", 0.3506, 0.8274, 0.1176], ["W", 0.8508, 0.4946, 0.058], ["Se", 0.5173, 0.1608, 0.9997], ["Se", 0.5176, 0.1624, 0.1172], ["W", 0.0172, 0.8278, 0.0585], ["Se", 0.6841, 0.4949, 0.9993], ["Se", 0.6845, 0.4949, 0.1162], ["W", 0.0169, 0.3283, 0.0585], ["Se", 0.686, 0.9957, 0.0014], ["Se", 0.6841, 0.9953, 0.1172], ["O", 0.5502, 0.8983, 0.3985], ["Si", 0.8831, 0.2199, 0.8273], ["O", 0.5791, 0.1911, 0.3475], ["O", 0.3357, 0.9484, 0.3916], ["Si", 0.5505, 0.7375, 0.5705], ["Si", 0.3322, 0.5113, 0.5166], ["O", 0.6086, 0.666, 0.7869], ["O", 0.5316, 0.5152, 0.2067], ["O", 0.6148, 0.8401, 0.2368], ["O", 0.2477, 0.8203, 0.7328], ["O", 0.4832, 0.6414, 0.5252], ["O", 0.5451, 0.2011, 0.7254], ["O", 0.2156, 0.8289, 0.641], ["O", 0.9552, 0.8283, 0.5479], ["O", 0.7894, 0.7929, 0.7275], ["O", 0.384, 0.1997, 0.8662], ["O", 0.2235, 0.6033, 0.6369], ["O", 0.7006, 0.2148, 0.5495], ["Si", 0.156, 0.3105, 0.6948], ["O", 0.9277, 0.4637, 0.7549], ["O", 0.8393, 0.2971, 0.3236], ["O", 0.7574, 0.8429, 0.4063], ["O", 0.543, 0.8759, 0.5695], ["Hf", 0.3226, 0.3191, 0.4282], ["Si", 0.3871, 0.1831, 0.7264], ["Si", 0.6519, 0.9387, 0.2808], ["Si", 0.2075, 0.8894, 0.6915], ["Si", 0.7048, 0.309, 0.3147], ["O", 0.4652, 0.6603, 0.7197], ["Si", 0.2451, 0.7997, 0.7891], ["O", 0.263, 0.4416, 0.3788], ["Si", 0.9844, 0.7984, 0.8303], ["O", 0.7923, 0.474, 0.672], ["Si", 0.6231, 0.8126, 0.3797], ["Si", 0.8751, 0.1828, 0.7165], ["O", 0.0617, 0.046, 0.9065], ["O", 0.9792, 0.9512, 0.4668], ["Hf", 0.4485, 0.4948, 0.7499], ["O", 0.862, 0.6833, 0.7987], ["O", 0.9066, 0.7143, 0.2983], ["O", 0.2614, 0.4014, 0.6545], ["Hf", 0.7481, 0.3955, 0.7306], ["Si", 0.5851, 0.0988, 0.694], ["O", 0.2738, 0.2431, 0.3471], ["O", 0.9761, 0.9348, 0.8219], ["O", 0.7715, 0.542, 0.2325], ["Si", 0.1586, 0.2871, 0.3561], ["O", 0.41, 0.3285, 0.7118], ["O", 0.3036, 0.6969, 0.378], ["O", 0.9975, 0.5943, 0.6166], ["Hf", 0.5053, 0.6388, 0.2501], ["Hf", 0.9589, 0.9591, 0.691], ["Si", 0.3912, 0.8439, 0.4023], ["O", 0.211, 0.6442, 0.7965], ["O", 0.7634, 0.4281, 0.4299], ["O", 0.8565, 0.0961, 0.3705], ["Hf", 0.0864, 0.4594, 0.7793], ["O", 0.1124, 0.1519, 0.6995], ["O", 0.3492, 0.0543, 0.2998], ["O", 0.9208, 0.9396, 0.6251], ["O", 0.3856, 0.9109, 0.8116], ["O", 0.6491, 0.8472, 0.3249], ["O", 0.4668, 0.6427, 0.616], ["O", 0.9064, 0.1088, 0.8539], ["O", 0.3945, 0.396, 0.8097], ["O", 0.0502, 0.2645, 0.3168], ["O", 0.159, 0.1921, 0.8305], ["O", 0.28, 0.1253, 0.4306], ["O", 0.3447, 0.5908, 0.2082], ["O", 0.8002, 0.0772, 0.2802], ["Hf", 0.3538, 0.0221, 0.4668], ["O", 0.1451, 0.8586, 0.4853], ["O", 0.6439, 0.9105, 0.8005], ["O", 0.6195, 0.2289, 0.2663], ["O", 0.924, 0.2203, 0.7706], ["O", 0.4004, 0.0366, 0.5348], ["Hf", 0.1869, 0.6885, 0.4889], ["Si", 0.3617, 0.5988, 0.3586], ["O", 0.5313, 0.9742, 0.2912], ["Si", 0.1595, 0.6868, 0.6121], ["O", 0.8265, 0.684, 0.6235], ["O", 0.8186, 0.0241, 0.708], ["O", 0.6644, 0.5118, 0.7463], ["O", 0.6342, 0.611, 0.2916], ["Si", 0.8423, 0.5521, 0.6225], ["O", 0.2598, 0.4642, 0.5678], ["Si", 0.7411, 0.6688, 0.7664], ["O", 0.5514, 0.0975, 0.64], ["Hf", 0.2549, 0.0568, 0.3576], ["O", 0.8829, 0.6786, 0.4725], ["O", 0.8779, 0.4617, 0.5117], ["O", 0.7392, 0.4435, 0.5861], ["O", 0.9584, 0.764, 0.8856], ["O", 0.0043, 0.2959, 0.6873], ["O", 0.5045, 0.6534, 0.386], ["O", 0.5372, 0.1686, 0.4495], ["O", 0.7288, 0.1869, 0.829], ["O", 0.0025, 0.3726, 0.8389], ["O", 0.2143, 0.4039, 0.7432], ["O", 0.3112, 0.0538, 0.6921], ["Si", 0.8811, 0.181, 0.3232], ["O", 0.1242, 0.8147, 0.8126], ["Si", 0.9896, 0.8314, 0.4917], ["Si", 0.8873, 0.5397, 0.4616], ["O", 0.5513, 0.9587, 0.716], ["O", 0.7087, 0.7832, 0.5724], ["Si", 0.8535, 0.81, 0.5897], ["O", 0.3694, 0.5935, 0.3037], ["O", 0.3607, 0.8385, 0.4601], ["O", 0.0385, 0.5902, 0.4442], ["O", 0.2496, 0.5588, 0.4842], ["O", 0.6187, 0.3694, 0.505], ["O", 0.3303, 0.1491, 0.7794], ["O", 0.1027, 0.2128, 0.4071], ["Si", 0.3174, 0.2375, 0.8228], ["O", 0.3319, 0.3851, 0.4912], ["O", 0.7509, 0.2122, 0.7051], ["Si", 0.3056, 0.5299, 0.6194], ["Hf", 0.9434, 0.0015, 0.4036], ["Hf", 0.5444, 0.0487, 0.5725], ["O", 0.5117, 0.3762, 0.4216], ["O", 0.7368, 0.4598, 0.3209], ["Si", 0.0251, 0.0694, 0.8543], ["Si", 0.6077, 0.332, 0.4485], ["O", 0.5544, 0.9347, 0.8996], ["O", 0.1978, 0.7109, 0.5577], ["Hf", 0.5688, 0.9959, 0.8377], ["Si", 0.5081, 0.1013, 0.2985], ["Si", 0.7588, 0.5852, 0.2858], ["O", 0.0581, 0.8643, 0.7014], ["Si", 0.7336, 0.3675, 0.5378], ["O", 0.0586, 0.9629, 0.3615], ["Hf", 0.6219, 0.8339, 0.7388], ["H", 0.6862, 0.5127, 0.216], ["H", 0.265, 0.5872, 0.2207], ["H", 0.9171, 0.7738, 0.3237], ["H", 0.4548, 0.4619, 0.1868], ["H", 0.984, 0.7066, 0.902], ["H", 0.377, 0.2265, 0.8976], ["H", 0.0218, 0.9545, 0.9181], ["H", 0.5977, 0.9358, 0.9289]]}, "definitions": "The barrier for holes is the channel's valence edge less the insulator's, and that for electrons is the insulator's conduction edge less the channel's. By our own rule, the glass's valence edge passes over one filled level for every 20 anions, which in oxides usually puts it 0.2 to 0.7 eV under the highest, and with nitrogen can put it further. Its conduction edge passes over up to as many empty levels that are spread over fewer than ten atoms.", "run_times": ["r²SCAN and HSE06 on the channel in our DFT code, 2 runs (3 to 12 atoms): 24 to 45 s each on 16 vCPUs (AMD EPYC, Intel Xeon).", "melt, quench and vibrations of the glass with PET-MAD, 6 runs (111 atoms): 2,100 to 2,562 s each on 4 vCPUs (AMD EPYC).", "r²SCAN relaxation of the glass in our DFT code, 6 runs (111 atoms): 136 to 384 s each on 16 vCPUs (AMD EPYC, Intel Xeon).", "levels of the glass in our DFT code, once with HSE06 and twice with dielectric-dependent PBE0, 6 runs (111 atoms): 381 to 595 s each on 16 vCPUs (AMD EPYC, Intel Xeon).", "melt and quench of the film with PET-MAD, 16 runs (141 atoms): 845 to 2,476 s each on 4 vCPUs (AMD EPYC, Intel Xeon).", "relaxation of the sheet on the film with PET-MAD and D3, 16 runs (177 atoms): 141 to 790 s each on 4 vCPUs (AMD EPYC, Intel Xeon).", "r²SCAN+rVV10 relaxation of the stack in our DFT code, 16 runs (177 atoms): 93 to 211 s each on 16 vCPUs (AMD EPYC)."]}